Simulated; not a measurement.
{"molecule": "HfF3(NH2)", "what": "The cross section and rate for the ionisation of amidotrifluorohafnium by electrons, with its polarisability, in the gas", "formula": "H2F3HfN", "ligands": {"NH2": "amido"}, "about": "Each species is calculated as one molecule in vacuum, in its lowest form found. Molecules are chosen to fill series, and some have never been made.", "series": ["The ions of MF3(NH2), in the gas", "The ions of Hf(NH2)X3, in the gas", "The ions of HfF3X, in the gas", "The ions of HfFₙ(NH2), in the gas", "The ions of HfF₄₋ₙ(NH2)ₙ, in the gas"], "method": {"structure": "The lowest form found of the neutral, a singlet, from starts that the learned potential OrbMol-v2 proposed. It was relaxed in ωB97X-D3(BJ), in PySCF.", "cross_section": "The binary-encounter-Bethe (BEB) model of Kim and Rudd (Phys. Rev. A 50, 3954), a formula with no fitted constant, on the binding and kinetic energies of Hartree–Fock orbitals from PySCF 2.15.1. Those are in def2-TZVP. The level with the largest share (100%) of the orbital that ωB97X-D3(BJ)'s ion lacks is moved to ωB97M-V's vertical ionisation energy, as is any that lies above that, and the others keep Hartree–Fock's energies, which are often too deep. The rates depend strongly on those levels, so they're rougher than the peak. It's the total over all the ions that a collision gives, but leaves out excitation followed by autoionisation. Orbitals of like energies are listed together. Atoms beyond Ne have that basis uncontracted, and SBKJC core potentials, after Huo and Kim (Chem. Phys. Lett. 319, 576). Ionisation from those cores is left out.", "on_G₀W₀'s_levels": "The same sum, on ωB97X-D3(BJ)'s orbitals in that basis, with their binding energies from PySCF's G₀W₀ (density-fitted, by analytic continuation), and with no level moved. Each estimates a band of the photoelectron spectrum, without spin–orbit coupling, though beyond about 20 eV a real band often breaks up into satellites. Levels that DFT puts deeper than 40 eV only keep DFT's energies, and are marked so. A level's make-up is Löwdin's, in the free atoms' orbitals.", "dipole_and_polarisability": "ωB97M-V without its VV10 term, in PySCF, with all electrons in x2c-TZVPPall and diffuse functions. The polarisability is the electronic part alone, from the dipole in small static fields."}, "checks_against_measurements": ["On 1 measured peak cross section of a transition metal's compound, BEB on Hartree–Fock's levels is off by 0.30 Å² (2.0%), but that is too few to judge. BEB on G₀W₀'s levels is off by 9.7%.", "The rates, and the cross sections away from the peak, aren't checked.", "On 23 measured first photoelectron bands of transition metals' compounds (mostly closed shells), G₀W₀ is off by a mean of 0.25 eV (2.6%) and at most 0.7 eV, which passes the limit of 5% that was set beforehand. Their deeper levels aren't checked.", "On 16 measured polarisabilities (of hydrides, halides, three metallocenes and OsO4), ωB97M-V is off by a mean of 0.31 Å³ (3.6%), which passes the limit of 6% that was set beforehand, as do its trends. It had no case like this one, so this counts as unchecked."], "vertical_ionisation_energy_eV": {"ωB97M-V": 10.62, "PBE0-D3(BJ)": 10.49, "r²SCAN-D4": 10.37, "B2GP-PLYP-D3(BJ)": 10.58, "CCSD(T)": 10.65}, "Hartree–Fock_orbitals_[binding_eV,kinetic_eV,electrons]": [[11.7, 39.4, 2, "moved to the ionisation energy"], [15.4, 45.3, 2], [17.0, 82.8, 6], [17.5, 75.8, 6], [18.1, 69.2, 2], [18.2, 78.9, 4], [18.3, 55.4, 2], [30.6, 50.4, 2], [40.8, 100.5, 4], [41.8, 103.1, 2], [47.1, 47.8, 4], [47.6, 50.4, 2], [83.2, 33.1, 2], [423.2, 601.9, 2], [714.9, 1013.4, 6]], "BEB_cross_section_Å²": {"12 eV": 0.141, "15 eV": 0.444, "20 eV": 1.5, "30 eV": 4.09, "50 eV": 6.76, "70 eV": 7.91, "100 eV": 8.39, "200 eV": 7.55, "500 eV": 4.91, "1000 eV": 3.11}, "its_peak": {"eV": 106, "Å²": 8.4}, "BEB_rate_coefficient_for_Maxwellian_electrons_m³_per_s": {"kT = 2 eV": {"value": 7.7e-17, "with_the_methods'_highest_and_lowest_ionisation_energies": [7.6e-17, 8.9e-17]}, "kT = 3 eV": {"value": 7.3e-16, "with_the_methods'_highest_and_lowest_ionisation_energies": [7.3e-16, 8e-16]}, "kT = 5 eV": {"value": 6e-15, "with_the_methods'_highest_and_lowest_ionisation_energies": [5.9e-15, 6.2e-15]}, "kT = 10 eV": {"value": 4e-14, "with_the_methods'_highest_and_lowest_ionisation_energies": [4e-14, 4.1e-14]}}, "on_G₀W₀'s_levels": {"G₀W₀_levels_[binding_eV,kinetic_eV,electrons,make-up]": [[10.7, 41.7, 2, "87% N 2p"], [14.1, 54.2, 2, "57% N 2p, 24% F 2p"], [14.8, 84.5, 6, "98% F 2p"], [15.4, 75.5, 6, "81% F 2p"], [15.9, 79.7, 6, "87% F 2p"], [17.1, 36.9, 2, "62% N 2p, 29% H 1s"], [26.7, 51.1, 2, "61% N 2s, 29% H 1s"], [35.8, 106.6, 6, "87% F 2s"], [42.5, 44.6, 6, "92% Hf 5p", "DFT's"], [74.4, 33.6, 2, "98% Hf 5s", "DFT's"], [392.0, 601.4, 2, "100% N 1s", "DFT's"], [673.3, 1012.9, 6, "100% F 1s", "DFT's"]], "BEB_cross_section_Å²": {"12 eV": 0.123, "15 eV": 0.467, "20 eV": 2.28, "30 eV": 5.28, "50 eV": 8.29, "70 eV": 9.49, "100 eV": 9.92, "200 eV": 8.78, "500 eV": 5.64, "1000 eV": 3.55}, "its_peak": {"eV": 101, "Å²": 9.92}, "BEB_rate_coefficient_for_Maxwellian_electrons_m³_per_s": {"kT = 2 eV": 9e-17, "kT = 3 eV": 9.5e-16, "kT = 5 eV": 8e-15, "kT = 10 eV": 5.1e-14}, "agreement": "Its first level, at 10.71 eV, is 1% above ωB97M-V's vertical ionisation energy. Its peak is 18% above that on Hartree–Fock's levels, and its rate at kT = 3 eV is 30% above theirs."}, "in_ωB97M-V": {"dipole_moment_D": 2.39, "mean_polarisability_Å³": 6.69}, "atoms_in_ωB97X-D3(BJ)_Å": "Hf 0.000 0.000 0.000; F -0.419 -1.712 -0.756; F -1.609 1.033 0.067; F 0.813 -0.268 1.710; N 1.327 0.980 -1.169; H 1.097 1.563 -1.963; H 2.333 0.951 -1.068", "run_times": ["ωB97X-D3(BJ) relaxations of a neutral species, with its vibrations, and its single points in four functionals and with spin–orbit coupling, and its ions at that structure, its Hartree–Fock orbitals and its dipole in small fields, in PySCF (7 atoms): 412 s on 8 vCPUs (AMD EPYC).", "ωB97X-D3(BJ) single points of a neutral and its cation, with the neutral's Hartree–Fock orbitals and G0W0 levels, in PySCF (7 atoms): 40 s on 4 vCPUs (Intel Xeon)."]}